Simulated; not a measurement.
{"formula": "Sn2(PO4)Cl", "space_group": "Ama2", "property": "lattice thermal conductivity", "of": {"temperature_K": 300}, "method": {"name": "harmonic phonons by finite displacements in r²SCAN", "program": "Our DFT code for the forces and phonopy 4.13 for the interpolation, with our own scripts for the force constants and sums", "known_error": "In our tests of r²SCAN, 11 of 136 crystals with a measured structure had an imaginary mode, and in 7 crystals whose lowest mode was at 20i to 73i cm⁻¹, VASP's lay within 9 cm⁻¹ of it."}, "notes": ["Wavevectors q are in the reciprocal axes of the conventional cell. After ≡ comes the shortest equivalent one.", "The values leave out spin–orbit coupling.", "The remaining notes are on the crystal's structure and ground state.", "The gap in r²SCAN is typically 20 to 30% too narrow, by our tests."], "caution": "Some of these results are doubtful; see the notes after them.", "values": {"conductivity_W_per_m_K": null}, "structure": {"cell": {"a": 13.34, "b": 8.904, "c": 4.81}, "sites": [["Sn", "8c", 0.111, 0.1964, 0], ["P", "4b", 0.25, 0.3658, 0.4838], ["O", "4b", 0.25, 0.0404, 0.977], ["O", "4b", 0.25, 0.3133, 0.1748], ["O", "8c", 0.1546, 0.3076, 0.6228], ["Cl", "4a", 0, 0, 0.5882]], "relaxed_in": "r²SCAN", "starting_structure": "a calculated one from the Materials Project"}, "ground_state": {"method": "r²SCAN", "program": "our DFT code", "energy_above_hull_meV_per_atom": 0, "magnetic_order": "none"}, "notes_on_the_results": {"notes": ["No conductivity was calculated, since the Boltzmann equation needs every phonon to be real.", "There are imaginary modes at 2 of the 6 wavevectors that were calculated. The lowest calculated mode is 62i cm⁻¹ at the zone-boundary point q = (0, 0, 1) ≡ (0, 1, 0). It has 78% of its kinetic energy on Cl and 14% on Sn. Cl moves furthest. So the crystal would distort at 0 K, unless zero-point motion prevents it. Heat can make such a structure stable, which harmonic phonons can't show."]}, "run_times": {"this_property": ["Our DFT code, r²SCAN single point, 29 runs (16 atoms, 64 k-points): 25 to 38 s each on 4 vCPUs (AMD EPYC), summing to 14 min.", "Our DFT code, r²SCAN single point, 89 runs (32 atoms, 32 k-points): 11 to 26 s each on 16 vCPUs (AMD EPYC), summing to 26 min.", "Our DFT code, r²SCAN DFPT permittivity and Born charges with their ground state (16 atoms, 30 k-points, further k-points of its own for the field's response): 21 s on 16 vCPUs (AMD EPYC).", "phonopy, phonon spectrum and thermal properties from given force constants (16 atoms): 10 s on 4 vCPUs (Intel Xeon).", "phonopy, phonon density of states from given force constants (16 atoms): 4 s on 4 vCPUs (Intel Xeon).", "Together these used 8.1 vCPU-hours."]}}